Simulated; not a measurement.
{"formula": "AlOCl", "space_group": "Pmmn", "property": "a calculation that gave no result", "of": "relaxed structure and ground state", "method": {"name": "AM05", "program": "VASP 6.6.1", "in_general": "The crystal is relaxed with density functional theory in VASP, a plane-wave PAW code, using AM05, a GGA functional, with spin. DFT starts from a learned potential's guess (PET-MAD or PET-OMat) where that lies near the starting structure, and from the starting structure too where the guess goes far. A few collinear magnetic orders are tried wherever a moment survives, and the relaxation keeps the starting symmetry unless such an order lowers it. All this is at 0 K, for perfectly ordered crystals, without zero-point energy, spin–orbit coupling, a Hubbard U or long-range dispersion forces. VASP gives the energies, forces and stresses, and our own optimiser moves the atoms and the cell, with the stress corrected for the finite cutoff."}, "notes": ["Its times may leave out other runs that it had begun."], "structure": {"relaxed_in": null, "starting_structure": "a calculated one from the Materials Project", "before_relaxation": {"space_group": "Pmmn", "origin_choice": 2, "cell": {"a": 3.141, "b": 3.619, "c": 7.926}, "sites": [["Al", "2a", 0.25, 0.25, 0.1036], ["O", "2b", 0.25, 0.75, 0.0486], ["Cl", "2b", 0.25, 0.75, 0.6856]]}}, "notes_on_the_results": {"notes": ["The electrons did not reach self-consistency."]}, "run_times": {"this_calculation": ["VASP, AM05 single point (6 atoms, 60 k-points, spin-polarised, light settings): 17 s on 16 vCPUs (AMD EPYC).", "The learned potential PET-OMat, finite-difference Hessian to precondition DFT's relaxation (6 atoms): 8 s on 4 vCPUs (Intel Xeon).", "VASP, AM05 relaxation, with its SCF unconverged, 2 runs (6 atoms, 60 k-points): 5.7 to 8.6 min each on 16 vCPUs (AMD EPYC).", "VASP, check of an input that wasn't run, unfinished: 2 s on 16 vCPUs (AMD EPYC).", "Together these used 3.9 vCPU-hours."]}}